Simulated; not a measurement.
{"formula": "Mn3Cr(PO4)6", "space_group": "R3", "property": "magnetic ground state among collinear orders", "method": {"name": "r²SCAN+U (U = 1.7 eV on Mn and 1 eV on Cr)", "program": "dft", "known_error": "On oxides and halides with a U in our tests, it told rightly whether a magnet has a net moment or is an antiferromagnet in 158 of 184, missed measured ordered moments by 0.3 μB on average, and gave an order to 10 of 11 that really have none. Its competing phases and elements may have used any of our builds. Put on one zero, their energies agreed within 0.13 meV per atom in nine of ten, but about one magnetic run in fifty ended in another state."}, "notes": ["The moments are spins alone, and a site's is that within a sphere whose radius is about 0.4 of its atom's shortest bond.", "A label such as Mn1 counts that element's sites, in the structure's order.", "In our tests on oxides, the gap in r²SCAN with a U missed measured ones by 0.5 eV on average, and was about as often too wide as too narrow."], "caution": "Some of these results are doubtful; see the notes after them.", "values": {"magnetic_order": "ferromagnetic", "kind_of_order_is_decided_in_this_method": false, "net_moment_μB_per_formula_unit": 9.0, "magnetisation_T": 0.26, "site_moments_μB": {"Mn1": 2.5, "Mn2": 2.61, "Mn3": 2.6, "Cr": 0.7, "O5": -0.06, "O6": -0.06}, "list_of_orders": [{"order": "parallel spins", "energy_meV_per_magnetic_atom": 0}, {"order": "spins opposed in none of the Cr–Mn3 pairs at 4.55 Å, all of the Mn1–Mn2 pairs at 4.60 Å and all of the Mn2–Mn3 pairs at 4.75 Å", "energy_meV_per_magnetic_atom": 0.5}, {"order": "spins opposed in none of the Cr–Mn3 pairs at 4.55 Å, all of the Mn1–Mn2 pairs at 4.60 Å and none of the Mn2–Mn3 pairs at 4.75 Å", "energy_meV_per_magnetic_atom": 3.6}, {"order": "spins opposed in all of the Cr–Mn3 pairs at 4.55 Å, all of the Mn1–Mn2 pairs at 4.60 Å and all of the Mn2–Mn3 pairs at 4.75 Å (0.5 μB on Cr)", "energy_meV_per_magnetic_atom": 6.3}]}, "structure": {"cell": {"a": 8.093, "c": 21.355}, "sites": [["Mn", "3a", 0, 0, 0], ["Mn", "3a", 0, 0, 0.2152], ["Mn", "3a", 0, 0, 0.5082], ["Cr", "3a", 0, 0, 0.7213], ["P", "9b", 0.0004, 0.7216, 0.1116], ["P", "9b", 0.002, 0.2859, 0.6091], ["O", "9b", -0.0001, 0.8089, 0.0488], ["O", "9b", 0.0313, 0.1983, 0.9484], ["O", "9b", 0.0857, 0.2179, 0.5573], ["O", "9b", 0.0927, 0.2234, 0.265], ["O", "9b", 0.1474, 0.4818, 0.3381], ["O", "9b", 0.1621, 0.6839, 0.4371], ["O", "9b", 0.1983, 0.7519, 0.1234], ["O", "9b", 0.202, 0.7528, 0.8309]], "relaxed_in": "r²SCAN+U (U = 1.7 eV on Mn and 1 eV on Cr)", "starting_structure": "a calculated one from the Alexandria database"}, "ground_state": {"method": "r²SCAN+U", "program": "dft", "energy_above_hull_meV_per_atom": 69}, "notes_on_the_results": {"notes": ["By their coarse meshes of k-points, the list's energies can be several meV off.", "In r²SCAN the crystal comes out ferrimagnetic instead.", "The magnetic order is undecided, since the lowest states are too close to rank with confidence. One of them has a net moment of 3.0 μB per formula unit, and the values are for another.", "This is the lowest state found from 40 collinear starts. The list's distances and energies, per Mn or Cr atom, are from rougher runs with fewer k-points, on the structure relaxed from parallel spins. In the rougher runs, an opposed order at +3.6 meV per Mn or Cr atom has a gap in r²SCAN+U that is 0.12 eV wider than parallel spins'. The list leaves out further states, from +4.3 up.", "The electrons with a U may settle in several states, and this is the lowest that a search found in this cell."]}}